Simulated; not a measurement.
{"material": "amorphous HfAl₂O₅", "defect": "Ge in place of Al", "method": "These results are calculated by density functional theory, in the hybrid HSE06 unless a key names another functional. The film is modelled by 6 periodic cells, with no surface, which were chosen from 8 for a low energy and a wide gap. First the learned potential PET-MAD-S 1.6 quenched them from the melt at about 70 K/ps, with springs to keep hot anions from pairing. r²SCAN then aged each by keeping whichever of over 100 local disturbances lowered it, and r²SCAN+rVV10 relaxed it to zero stress. Plain r²SCAN then relaxed its atoms once more. Each site is a random Al atom of a cell. The film only relaxes about the defect, and isn't melted or annealed with it, so an impurity that was there during growth may be bonded otherwise. Our plane-wave PAW DFT code relaxed each charge at fixed volume and spin, first in r²SCAN (500 eV) from distorted starts and from the neighbouring charges' structures, and then in HSE06 (450 eV) from the best of those, at the k-point (¼, ¼, ¼), with Γ too for the band edges. Spin–orbit coupling and zero-point motion are left out. Charged cells have Kumagai and Oba's correction, and vertical levels that of Gake et al., both in our own code, with the film's dielectric constants from perturbation theory in r²SCAN, at Γ in one to three of its cells.", "known_error": "In our tests, mostly on vacancies, H and main-group guests in oxides and nitrides, a site's thermodynamic level in HSE06 moved by 0.05 eV in VASP at the same structures (root mean square), by 0.2 in a cell four times as large, and by 0.2 with 60% more starts, which moved a mean of six sites by 0.1. Most hardly moved, and a few by 1 eV or more. Those starts moved HSE06's vertical levels by 0.4 eV, and formation energies in both HSE06 and r²SCAN by 0.2, apart from two sites in Si₃N₄. Where we compared them, HSE06's gaps of such cells lay from about 1.5 eV under measured ones (SiO₂ and AlN) to about 1 over (Nb₂O₅), so whether a level near an edge is in a real film's gap isn't settled.", "check_against_measurements": "In HSE06, eleven vertical levels in amorphous oxides were 0.9 eV from measured absorption, photoemission and detrapping energies (root mean square), which misses our bar of 0.6, though an absorption also has the attraction that these leave out. The error in a change was 1.2 eV, against 2.1 for predicting none. HSE06's thermodynamic levels in two silicate glasses failed against redox potentials in melts: under 80% of pairs were in order, and changes were worse than predicting none. A melt compensates each charge and these cells don't, and the errors follow the defect's charge, by about 1 eV for each unit.", "definitions": "A level is the Fermi level at which two relaxed charges are equal in energy, whatever barrier lies between them. A vertical level keeps the atoms of its first charge, and has no attraction between electron and hole. Each method's edges are its own highest filled and lowest empty levels of the same cell with nothing added. They can be tail states, and they and the film's own traps can lie on the miscoordinated atoms that a fast quench leaves. U is the level at which a charge gains an electron less that at which it loses one. It is given only at sites where every carrier is on or beside the defect, and the spin on the Ge changes in both steps with no bond between anions made or broken, so its mean needn't be the difference of the mean levels. A carrier counts as spread if under about half of it lies in a sphere of 15 atoms' volume. So small a cell can't hold a shallow, hydrogen-like state. A state with no unpaired electron is spin-restricted. Each method has its own state of each charge, which is the lowest that it found, except that one with a spread carrier has to be 0.7 eV lower to count, and one with a carrier trapped elsewhere 0.5 eV. Charges that weren't tried can be lower, as the film itself can trap further carriers. A bond is any contact within 0.45 Å of the covalent radii's sum that no third atom bridges at over 80°. Formation energies have the Fermi level at the method's own valence edge, and exchange atoms with Ge and fcc Al. They leave out what the glass itself gained, where undoing the defect shows a gain. If the Ge held all the change, its formal valence would be the charge plus 3. An atom's spin or share is that in its Voronoi cell.", "charges_tried": ["+1", "0", "−1"], "site": "6 of 6", "place_angstrom": [2.79, 6.66, 9.93], "bonds_of_the_Al_that_was_there_in_r2scan": "O at 1.77, O at 1.81, O at 1.82, O at 1.88, O at 2.10 Å", "the_host_cells_atoms_by_number_of_bonds_in_r2scan": {"Al": {"4": 12, "5": 16}, "Hf": {"5": 1, "6": 6, "7": 6, "8": 1}, "O": {"2": 1, "3": 59, "4": 10}}, "structure_before_relaxing_made_from_the_r2scan_host": {"lattice_angstrom": [[10.791, 0.1, -0.042], [0.098, 10.955, 0.252], [-0.041, 0.252, 10.757]], "positions_angstrom": {"Al1": [6.26, 1.24, 0.0], "Al2": [2.2, 8.17, 2.0], "Al3": [8.25, 2.68, 8.55], "Al4": [1.73, 4.39, 8.65], "Al5": [5.03, 7.85, 1.93], "Al6": [6.22, 3.87, 6.17], "Al7": [8.32, 8.06, 10.44], "Al8": [5.21, 2.36, 2.54], "Al9": [5.79, 10.55, 2.61], "Al10": [7.37, 8.32, 4.0], "Al11": [9.44, 3.88, 0.47], "Al12": [7.8, 1.38, 5.52], "Al13": [8.97, 5.98, 2.09], "Al14": [10.79, 7.15, 8.44], "Al15": [3.87, 10.4, 11.01], "Al16": [1.21, 5.73, 1.28], "Al17": [8.58, 11.52, 2.58], "Al18": [5.78, 8.23, 9.68], "Al19": [8.44, 5.61, 4.8], "Al20": [10.71, 4.69, 6.47], "Al21": [3.26, 4.06, 3.18], "Al22": [4.01, 8.1, 4.74], "Al23": [6.09, 8.08, 6.47], "Al24": [4.8, 5.66, 8.22], "Al25": [1.66, 9.48, 9.8], "Al26": [0.92, 7.46, 5.62], "Al27": [5.47, 5.59, 3.84], "Hf28": [10.23, 8.89, 2.64], "Hf29": [9.37, 9.44, 5.95], "Hf30": [7.17, 10.64, 8.34], "Hf31": [10.33, 0.57, 7.71], "Hf32": [10.05, 2.88, 3.55], "Hf33": [2.32, 0.38, 2.7], "Hf34": [3.43, 1.25, 8.37], "Hf35": [2.83, 5.14, 5.9], "Hf36": [5.97, 4.76, 0.58], "Hf37": [10.67, 1.09, 0.13], "Hf38": [4.91, 0.54, 5.57], "Hf39": [1.71, 1.91, 5.59], "Hf40": [2.41, 3.09, 0.57], "Hf41": [7.77, 5.65, 8.47], "O42": [0.86, 5.72, 5.5], "O43": [2.72, 6.77, 0.94], "O44": [7.21, 1.45, 9.35], "O45": [5.57, 7.2, 4.8], "O46": [9.09, 5.53, 6.43], "O47": [10.81, 8.14, 6.98], "O48": [5.6, 0.9, 3.52], "O49": [2.68, 7.49, 5.71], "O50": [5.9, 4.79, 9.34], "O51": [7.29, 10.73, 6.12], "O52": [8.58, 4.13, 9.64], "O53": [1.34, 9.62, 2.91], "O54": [8.56, 1.6, 7.09], "O55": [5.67, 6.25, 2.12], "O56": [6.11, 2.66, 1.03], "O57": [10.48, 11.08, 5.95], "O58": [9.45, 4.78, 3.56], "O59": [13.15, 9.38, 0.61], "O60": [-0.23, 8.3, 4.61], "O61": [5.24, 0.49, 7.6], "O62": [3.12, 10.33, 9.27], "O63": [6.23, 6.52, 7.42], "O64": [3.43, 2.3, 2.33], "O65": [1.74, 5.21, 10.32], "O66": [4.63, 0.95, 10.21], "O67": [6.18, 8.89, 2.85], "O68": [10.48, 3.11, 5.49], "O69": [4.88, 9.38, 5.66], "O70": [2.99, 0.43, 4.6], "O71": [7.94, 4.74, 1.31], "O72": [0.72, 7.22, 2.28], "O73": [6.04, 8.93, 8.05], "O74": [3.65, 8.19, 3.02], "O75": [0.9, 1.64, 3.52], "O76": [6.84, 4.92, 4.86], "O77": [8.54, 1.55, 3.9], "O78": [2.66, 2.94, 9.29], "O79": [6.27, 2.23, 5.59], "O80": [9.27, 2.2, 1.54], "O81": [0.21, 5.32, 8.19], "O82": [8.55, 9.76, 3.69], "O83": [9.18, 7.19, 9.13], "O84": [7.08, 11.22, 1.61], "O85": [5.12, 3.91, 3.25], "O86": [10.29, 5.37, 1.04], "O87": [3.62, 1.88, 6.47], "O88": [7.38, 3.86, 7.48], "O89": [9.89, 10.69, 1.68], "O90": [5.02, 8.71, 0.38], "O91": [1.57, 3.71, 6.96], "O92": [3.66, 5.63, 4.08], "O93": [1.4, 7.78, 9.37], "O94": [8.26, 6.88, 3.54], "O95": [2.59, 3.49, 4.71], "O96": [9.1, 9.95, 7.92], "O97": [0.3, 10.55, 9.79], "O98": [7.71, 8.2, 5.74], "O99": [4.42, 7.06, 9.39], "O100": [9.05, 7.74, 1.29], "O101": [0.27, 3.23, 10.95], "O102": [1.8, 1.01, 0.75], "O103": [1.81, 4.34, 2.19], "O104": [6.94, 6.92, 10.24], "O105": [2.96, 5.63, 8.12], "O106": [7.37, 9.47, 10.03], "O107": [9.83, 1.94, 9.12], "O108": [1.49, 0.99, 7.46], "O109": [4.17, 10.64, 2.01], "O110": [4.07, 4.28, 0.65], "O111": [4.7, 4.6, 6.67], "Ge112": [2.79, 6.66, 9.93]}}, "gap_in_hse06_ev": 5.51, "gap_in_r2scan_ev": 4.44, "levels": [{"charges": "+1/0", "above_valence_edge_in_hse06_ev": 4.39, "below_conduction_edge_in_hse06_ev": 1.12, "above_valence_edge_in_r2scan_ev": 3.49}, {"charges": "0/−1", "above_valence_edge_in_hse06_ev": 2.66, "below_conduction_edge_in_hse06_ev": 2.85, "above_valence_edge_in_r2scan_ev": 1.82}, {"charges": "+1/−1", "above_valence_edge_in_hse06_ev": 3.53, "below_conduction_edge_in_hse06_ev": 1.98, "above_valence_edge_in_r2scan_ev": 2.65}], "vertical_levels": [{"from_charge": "0", "to_charge": "+1", "above_valence_edge_in_hse06_ev": 1.61, "below_conduction_edge_in_hse06_ev": 3.9}, {"from_charge": "0", "to_charge": "−1", "above_valence_edge_in_hse06_ev": 5.07, "below_conduction_edge_in_hse06_ev": 0.44}, {"from_charge": "−1", "to_charge": "0", "above_valence_edge_in_hse06_ev": 0.93, "below_conduction_edge_in_hse06_ev": 4.58}], "u_by_charge_in_hse06_ev": {"0": -1.74}, "states_in_hse06": [{"charge": "+1", "unpaired_electrons": 0, "lowest_of_the_charges_tried_at_fermi_levels": "below 3.53 eV", "formation_energy_in_r2scan_ev": 2.25, "correction_included_in_hse06_ev": 0.21, "bonds_of_the_added_Ge": "O at 1.79, O at 1.79, O at 1.83, O at 1.94, O at 2.05, O at 2.19 Å", "other_minima": [{"uncorrected_energy_over_this_in_hse06_ev": 0.05, "unpaired_electrons": 0}], "unpaired_electrons_tried_in_either_method": [0], "starts": {"HSE06": 2, "r²SCAN": 10}, "largest_force_ev_per_angstrom": 0.039, "relaxed_positions_of_atoms_that_moved_over_0.15_angstrom": {"O56": [5.96, 2.73, 0.91], "O65": [1.57, 5.21, 10.33], "O85": [5.12, 4.02, 3.0], "O105": [3.03, 5.53, 8.25], "O110": [3.95, 4.6, 0.23], "Ge112": [3.01, 6.34, 10.14]}}, {"charge": "0", "unpaired_electrons": 1, "carriers": "on or beside the defect", "formation_energy_in_r2scan_ev": 5.74, "bonds_of_the_added_Ge": "O at 1.82, O at 1.84, O at 1.85, O at 2.19 Å", "atoms_with_most_spin": [{"atom": "Ge112", "spin": 0.45}, {"atom": "O93", "spin": 0.18, "from_the_added_atom_angstrom": 2.2, "bonds": "Al at 1.75, Al at 1.75, Ge at 2.19 Å"}, {"atom": "O99", "spin": 0.15, "from_the_added_atom_angstrom": 1.8, "bonds": "Ge at 1.82, Al at 1.88, Al at 1.94, Hf at 2.73 Å"}], "unpaired_electrons_tried_in_either_method": [1], "starts": {"HSE06": 1, "r²SCAN": 14}, "largest_force_ev_per_angstrom": 0.041, "relaxed_positions_of_atoms_that_moved_over_0.15_angstrom": {"Al6": [6.28, 3.76, 6.08], "Al10": [7.23, 8.21, 4.03], "Al12": [8.0, 1.17, 5.55], "Al17": [8.42, 11.26, 2.73], "Al24": [4.83, 5.49, 8.17], "Al25": [1.51, 9.56, 9.88], "Hf29": [9.28, 9.33, 6.04], "Hf37": [10.62, 1.23, 0.16], "O43": [2.79, 6.81, 1.1], "O50": [5.92, 4.63, 9.31], "O54": [8.37, 1.47, 7.26], "O57": [9.93, 11.2, 5.91], "O65": [1.91, 5.36, 10.28], "O79": [6.4, 2.1, 5.57], "O80": [9.48, 2.46, 1.49], "O85": [5.14, 3.83, 3.4], "O89": [9.83, 10.79, 1.78], "O93": [0.93, 7.93, 9.63], "O97": [0.23, 10.71, 9.85], "O99": [4.61, 6.74, 9.64], "O101": [0.37, 3.36, 10.71], "O105": [3.05, 5.64, 7.94], "O110": [4.09, 4.3, 0.94], "Ge112": [2.85, 6.94, 10.02]}}, {"charge": "−1", "unpaired_electrons": 0, "carriers": "on or beside the defect", "lowest_of_the_charges_tried_at_fermi_levels": "above 3.53 eV", "formation_energy_in_r2scan_ev": 7.55, "correction_included_in_hse06_ev": 0.05, "bonds_of_the_added_Ge": "O at 1.86, O at 1.90, O at 1.93 Å", "unpaired_electrons_tried_in_either_method": [0, 2], "starts": {"HSE06": 1, "r²SCAN": 22}, "largest_force_ev_per_angstrom": 0.031, "relaxed_positions_of_atoms_that_moved_over_0.15_angstrom": {"Al4": [1.86, 4.47, 8.6], "Al6": [6.36, 3.72, 5.98], "Al7": [9.0, 8.33, 10.33], "Al10": [7.26, 8.2, 4.07], "Al12": [8.08, 1.13, 5.52], "Al14": [10.93, 7.27, 8.67], "Al17": [8.46, 11.25, 2.71], "Al18": [6.2, 8.35, 9.88], "Al21": [3.35, 4.14, 2.98], "Al24": [4.88, 5.23, 7.95], "Al25": [1.47, 9.35, 9.87], "Hf29": [9.32, 9.29, 6.13], "Hf39": [1.79, 2.01, 5.52], "O50": [5.71, 4.6, 9.35], "O51": [7.29, 10.6, 6.22], "O54": [8.39, 1.52, 7.23], "O57": [9.93, 11.18, 5.92], "O63": [6.06, 6.49, 7.46], "O65": [1.96, 5.27, 10.28], "O73": [6.12, 8.92, 8.2], "O76": [6.97, 4.87, 4.78], "O79": [6.47, 2.05, 5.52], "O80": [9.45, 2.43, 1.48], "O81": [0.36, 5.42, 8.2], "O83": [9.07, 7.09, 8.97], "O85": [5.17, 3.8, 3.42], "O86": [10.29, 5.47, 0.92], "O93": [-0.08, 8.4, 10.11], "O95": [2.62, 3.56, 4.56], "O96": [9.16, 9.97, 8.07], "O97": [0.43, 10.85, 9.78], "O99": [1.94, 7.73, 9.12], "O101": [0.35, 3.33, 10.72], "O104": [6.77, 6.74, 10.18], "O105": [3.16, 5.51, 7.87], "O106": [7.61, 9.45, 10.1], "O108": [1.43, 0.98, 7.28], "O110": [4.06, 4.33, 1.1], "O111": [4.8, 4.42, 6.37], "Ge112": [3.2, 6.73, 10.05]}}]}